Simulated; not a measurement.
{"material": "amorphous Nb₀.₇Zr₀.₃O₂.₃₅ on InGaAs₂", "family": "amorphous insulators on silicon, germanium and other cubic channels", "design": {"channel": "InGaAs2", "host": "Nb", "guest": "Zr", "share": 0.3, "nitrogen": 0}, "what": "band alignment of amorphous Nb₀.₇Zr₀.₃O₂.₃₅ and InGaAs₂(001), as the mean of 10 stacks", "method": "A stack is periodic, with two abrupt interfaces on InGaAs₂(001), and has no native oxide, interlayer, hydrogen or fixed charge. Both of the channel's faces end in Ga and In. The insulator has just enough extra anions to take the electrons of the faces' cut bonds. The channel is an unstrained, ordered cell of eight atoms, and not a random alloy. The insulator was melted and quenched between the faces by the learned potential PET-MAD, with every mass set to 25 u, under restraints that keep the channel whole, its back bonds free of anions, the anions apart and the film unpolarised. Then r²SCAN relaxed it for up to about eight steps at one k-point, with the channel's inner planes held, and lined up the two sides by the potentials at their atoms. The insulator's edges are medians over 6 cells of the glass alone, which PET-MAD quenched and r²SCAN relaxed. They are from PBE0 with 1/ε∞ of exact exchange, in one snapshot of PET-MAD's zero-point and 300 K vibrations. The channel's edges are HSE06's at r²SCAN's lattice, with the valence edge raised as spin–orbit coupling raises r²SCAN's. The code is our DFT code, but for the channel's lattice and spin–orbit shift and the glass's ε∞, which are VASP's. The optical permittivity is from r²SCAN in VASP.", "check_against_measurements": {"summary": "This method failed its check, against internal photoemission from one group on 12 channels and photoemission from seven groups on silicon. Between channels, a change in the insulator's conduction edge over the channel's valence edge was 0.68 eV off (root mean square), where 0.5 was allowed and predicting no change gives 0.70. A change of insulator was 0.69 eV off for electrons, against 0.64, and 0.87 for holes, against 0.92. Without silica, both were about twice as far off as predicting no change. Against internal photoemission, the conduction edges of insulators other than silica lay 0.5 eV too low on silicon, on average, and 0.5 eV too high on germanium. Barriers for holes were 0.7 eV too high on average, and Al₂O₃'s and HfO₂'s on silicon 0.9 to 2.3 eV too high. Nine of the alloy channels weren't compared, SiGe among them. The channel's gap, which the barrier for electrons subtracts, is unchecked, as are the density, the permittivity and the bonds.", "properties": {}}, "caveats": ["The potential feels no long-range field, and it sets where the ions near the interface end up, and so the interface's dipole. Melting eight pairs again in r²SCAN moved their mean barriers by up to 0.7 eV, and the standard errors leave that out.", "A stack has a gap if r²SCAN gives it over 0.3 eV at its one k-point. The others are averaged in, and the mean is unsound if they are the majority.", "By our own rule, a cell is partly crystallised if its cations' strongest Bragg peak is over half a perfect crystal's. Glassy ones have 0.15 to 0.4 of it, and some lie between.", "The hybrid's gaps of these glasses can miss those of real films by about 2 eV either way. Silica's is 9.9 eV against a measured 8.9 (Afanas'ev and Stesmans, 2000)."], "percent_of_stacks_with_a_gap": 100.0, "channel_gap_ev": 0.52, "values": {"electron_barrier_ev": 1.512, "hole_barrier_ev": 3.283, "insulator_gap_ev": 5.316}, "standard_errors_of_sampling": {"electron_barrier_ev": 0.107, "hole_barrier_ev": 0.104, "insulator_gap_ev": 0.073}, "standard_deviation_between_stacks_ev": 0.285, "with_the_glass_edges_from": {"r2scan": {"electron_barrier_ev": 0.894, "hole_barrier_ev": 2.25}, "hse06": {"electron_barrier_ev": 1.238, "hole_barrier_ev": 2.955}, "dielectric_dependent_pbe0_at_rest": {"electron_barrier_ev": 1.652, "hole_barrier_ev": 3.459}}, "partly_crystallised_but_counted_with_the_rest": {"stacks": "0 of 10", "cells_of_the_glass": "1 of 6"}, "definitions": "The barrier for holes is the channel's valence edge less the insulator's, and that for electrons is the insulator's conduction edge less the channel's. By our own rule, the glass's valence edge passes over one filled level for every 20 anions, which in oxides usually puts it 0.2 to 0.7 eV under the highest, and with nitrogen can put it further. Its conduction edge passes over up to as many empty levels that are spread over fewer than ten atoms.", "run_times": ["r²SCAN and HSE06 on the channel's crystal in our DFT code (8 atoms): 279 s on 16 vCPUs (AMD EPYC).", "melt, quench and vibrations of the glass with PET-MAD, 6 runs (97 atoms): 950 to 1,126 s each on 4 vCPUs (Intel Xeon).", "r²SCAN relaxation of the glass in our DFT code, 6 runs (97 atoms): 210 to 1,498 s each on 16 vCPUs (AMD EPYC, Intel Xeon).", "levels of the glass in our DFT code, once with HSE06 and twice with dielectric-dependent PBE0, 6 runs (97 atoms): 181 to 534 s each on 16 vCPUs (AMD EPYC, Intel Xeon).", "melt and quench of the insulator on the channel with PET-MAD, 10 runs (234 atoms): 508 to 1,313 s each on 16 vCPUs (AMD EPYC, Intel Xeon).", "r²SCAN relaxation of the stack in our DFT code, 10 runs (234 atoms): 307 to 776 s each on 16 vCPUs (AMD EPYC, Intel Xeon)."]}